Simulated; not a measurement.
{"formula": "K2Te", "space_group": "Fm-3m", "property": "point defect", "of": {"defect": "K vacancy"}, "method": {"name": "HSE06 supercell at one k-point, with the atoms held where r²SCAN+rVV10 left them after a search in PBEsol, and corrected for its size", "program": "VASP 6.6.1, with our DFT code for the band gap and the permittivities, and pydefect 0.10.1 for the correction", "known_error": "This sort of defect wasn't checked systematically, but donors' levels deeper than 0.1 eV were 0.3 eV from measured ones on average, and anion vacancies' 0.5 eV; it binds localised holes less deeply than our study in r²SCAN, by up to 2 eV in the widest gaps."}, "notes": ["Charges from +1 to −1 were calculated, in a supercell of 48 atoms whose images lie 14.1 Å apart. There, at one mean-value k-point, away from Γ, VASP relaxed six defect structures with PBEsol, and then, with r²SCAN+rVV10, the best at each charge that the defect held. A relaxation stops, often at its first step in the second functional, once it is predicted to gain under 4 meV more in the first or 8 meV in the second, and that gain is counted. One that runs out of steps may have up to 50 meV left. The size correction (after Kumagai and Oba) uses a static permittivity of 5.4.", "The remaining notes are on the crystal's structure and ground state.", "The gap in r²SCAN+rVV10 is typically 20 to 30% too narrow, by our tests.", "With spin–orbit coupling a gap in r²SCAN+rVV10 is usually too narrow, so it needn't be nearer the real one than the gap without."], "caution": "Some of these results are doubtful; see the notes after them.", "values": {"stable_charges": null, "transition_levels": null}, "structure": {"cell": {"a": 8.12}, "sites": [["K", "8c", 0.25, 0.25, 0.25], ["Te", "4a", 0, 0, 0]], "relaxed_in": "r²SCAN+rVV10", "starting_structure": "a measured one from the Crystallography Open Database"}, "ground_state": {"method": "r²SCAN+rVV10", "program": "our DFT code", "energy_above_hull_meV_per_atom": 0, "magnetic_order": "none"}, "notes_on_the_results": {"notes": ["VASP then ran HSE06 on three of the defect's structures and on the perfect cell, with the atoms held. Those are the states that were stable in r²SCAN or might become so, and the hybrid hasn't tested any other charge. The valence-band top is the perfect cell's highest level, moved by r²SCAN's step from its k-point to the true top, and the gap of 3.0 eV is HSE06's by our DFT code. These values leave out spin–orbit coupling, which narrows the ground state's gap by 0.21 eV.", "Its levels in HSE06 aren't settled, since not every run finished soundly.", "Counting from the valence-band top, the study from r²SCAN+rVV10's energies, in the same gap, has (0/−1) at 1.17 eV. That study's energy at a charge of 0 isn't plain r²SCAN's, whose self-interaction tends to spread a carrier. The trapped hole's energy is taken from its orbital, as calculated in the same structure without that carrier.", "These further numbers aren't settled. HSE06 has only a state at a charge of −1, and so no level.", "Another form of this crystal is 1 meV per atom lower, so this one may be unstable to a distortion that this supercell can't hold."]}, "run_times": {"this_property": ["Our DFT code, r²SCAN single point, 2 runs (3 atoms): 4 s (4×4×4 k-mesh) and 4 s (7×7×7 k-mesh) on 4 vCPUs (AMD EPYC).", "Our DFT code, r²SCAN single point with band energies, 2 runs (3 atoms, 4×4×4 k-mesh): 3 s (bands at 12 k-points) and 4 s (bands at 33 k-points) on 4 vCPUs (AMD EPYC).", "Our DFT code, HSE06 single point with band energies (3 atoms, 4×4×4 k-mesh, bands at 1 k-point): 10 s on 16 vCPUs (AMD EPYC).", "Our DFT code, r²SCAN single point with band energies (3 atoms, 5×5×5 k-mesh, bands at 4 k-points): 5 s on 4 vCPUs (AMD EPYC).", "Our DFT code, r²SCAN DFPT Γ-point phonons, permittivity and Born charges with their ground state (3 atoms, 5×5×5 k-mesh, further k-points of its own for the field's response): 17 s on 4 vCPUs (AMD EPYC).", "pydefect, finite-size charge corrections, 10 runs: 2 to 4 s each on 4 vCPUs, summing to 24 s.", "Its runs, timed or not, include those on the perfect crystal, and the semilocal search for the defect's structures."]}}